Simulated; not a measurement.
{"film": "porous organosilicate glass (SiCOH) with two methyl groups to three Si", "guest": "K", "method": "Plane-wave PAW DFT in our DFT code, at Γ, in fixed periodic cells with one added atom of the guest. Many starts were proposed by a learned potential, and r²SCAN found every structure here, with a cutoff of 330 eV, coarse grids and a held total spin. Energies are single points at those structures, with a free spin and the program's search for lower electronic states, in r²SCAN, r²SCAN+rVV10 and PBEsol at 570 eV, and in HSE06 and DD-PBE0 at 510 eV. (The cutoffs are smooth, and the program's warnings quote their upper ends, 10% higher.) Another method may prefer another site, spin or path than r²SCAN's. DD-PBE0 is PBE0 with 1/ε∞ of exact exchange, here 0.54. A full shell with a wide gap was tested for a magnetic state only in r²SCAN. There is no spin–orbit coupling, and no thermal or zero-point term. A cell's highest filled and lowest empty Kohn–Sham levels are given where they lie at the guest, shifted for its images, which can put them outside the gap.", "cells": "The film is modelled by 5 periodic cells, with no surface, which were chosen from 12 for a low energy and a wide gap. Each was built from chosen groups, with no dangling bond, by Wooten, Winer and Weaire's bond switching on our own rough springs, at a chosen 1.12 g/cm³ and around a pore about 1 nm wide, so its chemistry is assumed, and a deposited film has more defects. The learned potential PET-MAD-S 1.6 then relaxed each, with or without a brief anneal, and kept whichever of 50 or more local disturbances lowered it, and r²SCAN+rVV10 relaxed it to zero stress. This record uses 3 of them.", "check_against_measurements": "We found no measured energy of solution or charge level to check these against. Ten ions' bonds in silica, two silicate glasses and As₂Se₃ were a mean of 3.7% from those in X-ray absorption, and mostly too long, which missed our mark of 3%. The measured ions have compensating charges nearby, which these lack, and six are in a glass of another composition.", "known_errors": "Cells scatter by a median 0.14 eV, and in 10 trials another seed's first search moved the stablest energy by a mean of 0.15 eV (each about 6% of a typical one), and at worst by 0.65 eV. In cells four times as large, 9 energies at charge +1 moved by a mean of 0.02 eV (about 1%), 16 at +2 by 0.10 eV (2%), and 10 at higher charges by 0.25 eV (5%), and at worst by 0.53 eV. About a tenth of charged sites have a potential that is centred away from the guest, and can be further off. VASP's r²SCAN, at the same structures, differed from 21 energies of solution by a mean of 0.04 eV (1.5%). A search twice as hard found a site over 0.1 eV lower for 16 of 81 charges, and ended that much higher for 3. Real films have rarer and deeper sites, and other defects, than a few small cells do, and their density may differ.", "film_alone": {"atoms_in_a_cell": {"Si": 27, "C": 18, "O": 45, "H": 54}, "density_g_per_cm3": 1.29, "r²SCAN_permittivity_at_Γ_as_a_median_of_three_cells": {"static": 2.59, "optical": 1.85}, "gap_at_Γ_eV": {"r²SCAN": 6.39, "r²SCAN+rVV10": 6.26, "PBEsol": 5.65, "HSE06": 7.02, "DD-PBE0": 10.24}}, "definitions": "An energy of solution is that of moving one atom from its own crystal (bcc K, relaxed in each semilocal method on a dense mesh), or from the vacuum, to the lowest site found in a cell. Any electrons go to or from the middle of that method's gap. A real contact sets another Fermi level, and each eV higher adds the charge × 1 eV, so a negative energy needn't mean that the metal dissolves. A charge is the whole cell's, and needn't be the guest's oxidation state. Its images are corrected by Kumagai and Oba's scheme. Charges from 0 to +1 were tried. A learned potential relaxed over 100 starts in a cell, in its voids and its bonds, and at each charge r²SCAN relaxed the lowest few and some others. The guest replaces no atom, so a slow reaction with the film could end lower. A charge has values only if r²SCAN leaves no loose electron, hole or spin in the film in at least half of the cells, though the film's own bonds may take up or give a pair of electrons. A level under 0 or over the gap lies in a band. Two of the film's atoms count as bonded up to 0.33 Å over their covalent radii's sum, unless both are Si, Ge, B or P and they share two or more N, O or C neighbours. A bond is listed as broken or made only if their distance also changes by over 0.5 Å, and a metal's contacts with metals, Si or Ge aren't listed.", "stablest_charge_at_mid-gap": {"r²SCAN": "+1", "r²SCAN+rVV10": "+1", "PBEsol": "+1", "HSE06": "+1", "DD-PBE0": "+1"}, "its_mean_energy_of_solution_eV": {"from_its_crystal": {"r²SCAN": -1.73, "r²SCAN+rVV10": -1.9, "PBEsol": -1.59}, "from_the_free_atom": {"r²SCAN": -2.57, "r²SCAN+rVV10": -2.82, "PBEsol": -2.52, "HSE06": -2.72, "DD-PBE0": -3.3}}, "references'_moments_μB": {"the_free_atom": 1.0}, "mean_charge_levels_over_the_valence_edge_eV": {"r²SCAN": {"+1/0": 5.37}, "r²SCAN+rVV10": {"+1/0": 5.3}, "PBEsol": {"+1/0": 4.92}, "HSE06": {"+1/0": 6.03}, "DD-PBE0": {"+1/0": 8.36}}, "methods_agree_on": {"the_stablest_charge": true, "the_sign_from_its_crystal": true, "the_sign_from_the_free_atom": true}, "by_charge": {"0": {"mean_from_its_crystal_eV": {"r²SCAN": 0.45, "r²SCAN+rVV10": 0.27, "PBEsol": 0.5}, "mean_from_the_free_atom_eV": {"r²SCAN": -0.4, "r²SCAN+rVV10": -0.65, "PBEsol": -0.43, "HSE06": -0.2, "DD-PBE0": -0.06}, "r²SCAN_lowest_sites": {"cell 1": {"from_its_crystal_eV": 0.45, "film's_bonds_changed": "none", "neighbours_Å": "O 2.85, O 2.87, O 3.16, O 3.17", "guest's_Bader_charge_e": 0.6, "cell's_moment_μB": 1.0, "guest's_Hirshfeld_moment_μB": 0.25, "atoms_within_3.6_Å_of_the_guest_xyz": "O 1.60 -0.95 -2.16; O 1.44 2.41 0.58; H -1.87 -0.03 2.48; O 2.79 1.04 -1.08; O 1.05 -1.37 2.66; H -1.33 -1.73 -2.75; O -1.10 -2.64 2.07; H -0.68 -3.02 -1.73"}, "cell 2": {"from_its_crystal_eV": 0.41, "film's_bonds_changed": "none", "neighbours_Å": "O 2.83, O 3.02, O 3.19", "guest's_Bader_charge_e": 0.36, "cell's_moment_μB": 1.0, "guest's_Hirshfeld_moment_μB": 0.49, "atoms_within_3.6_Å_of_the_guest_xyz": "O -0.99 1.09 -2.42; O 0.82 -0.67 -2.83; O 0.74 -2.78 -1.37; H -2.32 -2.21 -1.30"}, "cell 3": {"from_its_crystal_eV": 0.49, "film's_bonds_changed": "none", "neighbours_Å": "O 2.80, O 3.05, O 3.29", "guest's_Bader_charge_e": 0.29, "cell's_moment_μB": 1.0, "guest's_Hirshfeld_moment_μB": 0.59, "atoms_within_3.6_Å_of_the_guest_xyz": "O -1.43 -2.31 -0.66; O -1.83 -0.47 -2.40; O -0.57 -2.74 1.72"}}}, "+1": {"mean_from_its_crystal_eV": {"r²SCAN": -1.73, "r²SCAN+rVV10": -1.9, "PBEsol": -1.59}, "mean_from_the_free_atom_eV": {"r²SCAN": -2.57, "r²SCAN+rVV10": -2.82, "PBEsol": -2.52, "HSE06": -2.72, "DD-PBE0": -3.3}, "r²SCAN_lowest_sites": {"cell 1": {"from_its_crystal_eV": -1.91, "charge_correction_in_that_eV": 0.55, "film's_bonds_changed": "none", "neighbours_Å": "H 2.76, O 2.76, O 2.86, O 3.00, O 3.00, O 3.13, O 3.24", "guest's_Bader_charge_e": 0.91, "cell's_moment_μB": 0, "atoms_within_3.6_Å_of_the_guest_xyz": "H -0.93 1.93 -1.75; O 0.00 -2.74 -0.37; O -0.71 0.55 2.72; O -2.73 0.07 1.24; O 1.82 0.10 2.38; H -0.87 0.56 -2.90; O 2.02 0.19 -2.38; C -0.49 1.56 -2.68; O 1.03 -2.33 2.00; O 3.01 -1.39 0.58; Si 2.36 -1.40 2.06; Si 1.36 1.65 -2.71; O -2.05 -2.12 -1.87; Si -2.22 -0.07 2.79; Si 0.22 -3.41 1.09"}, "cell 2": {"from_its_crystal_eV": -1.71, "charge_correction_in_that_eV": 0.56, "film's_bonds_changed": "none", "neighbours_Å": "O 2.77, O 2.77, O 2.83, O 2.90, O 2.91", "guest's_Bader_charge_e": 0.91, "cell's_moment_μB": 0, "atoms_within_3.6_Å_of_the_guest_xyz": "O -1.06 2.01 1.58; O 2.23 -1.58 0.50; O 1.27 2.48 -0.50; O -2.69 1.07 -0.17; O 2.55 0.91 1.09; H 0.49 -2.01 -2.10; H 1.75 -0.79 -2.44; Si -2.09 2.46 0.41; C 1.56 -1.85 -2.24; Si 2.89 -0.58 1.61; O -1.24 3.13 -0.79; Si 2.65 2.38 0.40"}, "cell 3": {"from_its_crystal_eV": -1.56, "charge_correction_in_that_eV": 0.57, "film's_bonds_changed": "none", "neighbours_Å": "O 2.76, O 2.83, O 2.84, O 2.88, O 2.96", "guest's_Bader_charge_e": 0.91, "cell's_moment_μB": 0, "atoms_within_3.6_Å_of_the_guest_xyz": "O -0.53 2.20 -1.58; O -1.25 -1.32 2.16; O 1.91 1.66 1.30; O -1.92 2.06 0.58; H 2.11 0.50 -2.00; O 1.02 -0.29 2.76; Si -0.54 -0.28 3.19; O -1.11 1.20 2.90; H -2.77 -1.75 -0.59; H -3.40 -0.32 0.26; H -2.23 -0.31 -2.62; Si -1.85 2.88 -0.84; Si 0.96 2.72 -2.03; C 1.89 1.29 -2.72; Si 2.24 0.80 2.66"}}}}, "doubts": ["Some of these results are doubtful; see the notes after them."], "notes_on_the_results": {"doubts": ["At charge 0 in cell 1, in r²SCAN, r²SCAN+rVV10, PBEsol, HSE06 and DD-PBE0, an electron lies in the film, away from the guest."]}, "run_times": ["the guest's starting places, by geometry alone, 3 runs: 22 to 24 s each on 4 vCPUs (AMD EPYC).", "relaxations with a learned potential, and not DFT, 12 runs (145 atoms): 6 to 42 s each on one shared H100.", "relaxations at each charge, in r²SCAN at the searches' cutoff, in our DFT code, 3 runs (145 atoms): 969 to 1,529 s each on 8 vCPUs (AMD EPYC, Intel Xeon).", "single points in r²SCAN, then r²SCAN+rVV10, then PBEsol, with the search for lower states, in our DFT code, 9 runs (144 to 145 atoms): 53 to 347 s each on 8 vCPUs (AMD EPYC, Intel Xeon).", "single points in HSE06, then DD-PBE0, with the search for lower states, in our DFT code, 9 runs (144 to 145 atoms): 15 to 38 s each on one H200.", "relaxations of the film with the guest taken out, in r²SCAN at the searches' cutoff, in our DFT code, 3 runs (144 atoms): 105 to 202 s each on 4 vCPUs (AMD EPYC).", "single points in r²SCAN, with the search for lower states, in our DFT code (144 atoms): 49 s on 8 vCPUs (AMD EPYC).", "the free atom in r²SCAN, in our DFT code (1 atoms): 40 s on 8 vCPUs (AMD EPYC).", "the free atom in r²SCAN+rVV10, in our DFT code (1 atoms): 37 s on 8 vCPUs (AMD EPYC).", "the free atom in PBEsol, in our DFT code (1 atoms): 19 s on 8 vCPUs (AMD EPYC).", "the free atom in HSE06, in our DFT code (1 atoms): 25 s on 8 vCPUs (AMD EPYC).", "the free atom in DD-PBE0, in our DFT code (1 atoms): 117 s on 8 vCPUs (Intel Xeon).", "the guest's own crystal, relaxed in r²SCAN, in our DFT code (1 atoms): 12 s on 8 vCPUs (AMD EPYC).", "the guest's own crystal, relaxed in r²SCAN+rVV10, in our DFT code (1 atoms): 15 s on 8 vCPUs (AMD EPYC).", "the guest's own crystal, relaxed in PBEsol, in our DFT code (1 atoms): 11 s on 8 vCPUs (AMD EPYC)."]}